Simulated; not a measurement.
{"formula": "Ag2PbGeS4", "space_group": "Ama2", "property": "large polarons", "method": {"name": "r²SCAN, by Fröhlich's model and Feynman's solution of it, from the band masses, the Born charges and the vibrations at Γ", "program": "dft", "known_error": "In our tests on six simple semiconductors and halides, the electrons' coupling lay within 20% of the value that follows from measurements in five (listed by Devreese, arXiv:cond-mat/0004497) and was half of it in CuCl (whose measured phonon we took from memory), and holes, edges of d or f bands and compounds of Pb, Bi or Po weren't tested."}, "notes": ["Spin–orbit coupling is left out. Where an edge is made of the levels of Pb, other than s levels, it can change that carrier's mass severalfold, and the other values change with the mass.", "Masses are in electron masses, at the polar phonons' energy from each band edge, and α is the Fröhlich coupling. The model leaves out short-range forces, which can trap a carrier whatever its α.", "Here k is in the reciprocal vectors of the cell that is given.", "The remaining notes are on the crystal's structure and ground state.", "r²SCAN puts Cu's and Ag's filled d levels too high, so such a compound's gap is typically 0.6 to 1.1 eV too narrow, and can close.", "With spin–orbit coupling a gap in r²SCAN is usually too narrow, so it needn't be nearer the real one than the gap without."], "caution": "Some of these results are doubtful; see the notes after them.", "values": {"electron_frohlich_coupling": 1.81, "electron_polaron_binding_meV": 35, "electron_polaron_mass_m_e": 0.69, "hole_frohlich_coupling": 2.47, "hole_polaron_binding_meV": 48, "hole_polaron_mass_m_e": 1.5, "mean_longitudinal_polar_phonon_meV": 19}, "structure": {"cell": {"a": 10.184, "b": 10.399, "c": 6.887}, "sites": [["Ag", "8c", 0.099, 0.117, 0], ["Pb", "4a", 0, 0, 0.484], ["Ge", "4b", 0.25, 0.2986, 0.4461], ["S", "4b", 0.25, 0.1172, 0.6148], ["S", "4b", 0.25, 0.4599, 0.6574], ["S", "8c", 0.0692, 0.3025, 0.2628]], "relaxed_in": "r²SCAN", "starting_structure": "a calculated one from the Materials Project"}, "ground_state": {"method": "r²SCAN", "program": "dft", "energy_above_hull_meV_per_atom": 0, "magnetic_order": "none"}, "notes_on_the_results": {"notes": ["ε∞ is 7.71 and ε₀ is 26.9, and 1/ε∞ − 1/ε₀, as a mean over directions, is 0.0899. The longitudinal polar modes that screen most lie between 7 and 49 meV. One mean stands for them only roughly.", "Electrons, at a point near k = (0, 0.2, 0.34): the conductivity mass is 0.44, and α uses ⟨√m⟩² = 0.52. Summed over the polar modes, α is 1.81, and with a mean phonon of 19 meV the length √(ħ/2mω) is 19.7 Å. The polaron is bound by 35.0 meV, and its mass is 0.69. With the band's anisotropy, the coupling is taken to add to the polaron's mass as α = 2.24 would in a round band. By direction and band, the masses run from about 0.24 to 1.7 or more, so one mass stands for them only roughly. At 0.33 Å⁻¹ from this edge the band is still within 0.05 eV of it, where even the heaviest fitted mass would put it 0.23 eV away. So the band is flatter along that way than the model takes it to be, or has another valley there, and these carriers' values are rough. Another valley at the zone-boundary point k = (0.5, 1, 0), 0.08 eV further from the gap, is left out.", "Holes, at the zone-boundary point k = (0.5, 1, 0): the conductivity mass is 0.85, and α uses ⟨√m⟩² = 0.91, over 2 bands. Summed over the polar modes, α is 2.47, and with a mean phonon of 19 meV the length √(ħ/2mω) is 15.0 Å. The polaron is bound by 47.8 meV, and its mass is 1.5. The bands' mixing, which is left out, would make the polaron heavier. By direction and band, the masses run from about 0.52 to 2.2 or more, so one mass stands for them only roughly.", "The lowest vibration at Γ, at 7 cm⁻¹, is too near zero to tell whether the crystal would distort."]}, "run_times": {"this_property": ["r²SCAN DFPT Γ-point phonons, permittivity and Born charges with their ground state (16 atoms, 48 k-points, further k-points of its own for the field's response): 12 min on 4 vCPUs (Intel Xeon Platinum 8488C).", "r²SCAN DFPT Γ-point phonons with their ground state (16 atoms, 180 k-points): 8 s on one H100 GPU.", "r²SCAN single point with band energies, 2 runs (16 atoms, 32 k-points): 15 s (bands at 56 k-points) and 47 s (bands at 204 k-points) on 16 vCPUs (AMD EPYC).", "r²SCAN single point with band energies, 4 runs (16 atoms, 32 k-points): from 12 s (bands at 1 k-point) to 21 s (bands at 14 k-points) on 4 vCPUs (AMD EPYC), summing to 65 s.", "Together these used 69 vCPU-minutes and 8 s of an H100."]}}